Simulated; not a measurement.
{"formula": "Li(O2)4", "space_group": "R-3m", "property": "magnetic ordering temperature, exchange couplings and magnons", "method": {"name": "r²SCAN linear response, with a classical Monte Carlo", "program": "The DFT code and UppASD 6.0.2", "known_error": "Our tests had too few crystals with such spins to give its error, but a weak ferromagnet's temperature can be over ten times too high."}, "notes": ["These values belong to the calculated collinear order, which may well not be the real one, and another order would have others.", "The spins are turned slightly, with all the electrons free to relax, and the energy is mapped on E = −Σ J e·e over pairs of unit vectors, so a positive J favours parallel spins.", "The response is on a k-mesh of 891 points, with 102 empty bands and a smearing of 0.1 eV.", "The Curie–Weiss temperature is much rougher than an ordering temperature, and can have the wrong sign where couplings compete.", "An element's sites are numbered as they come in the structure.", "The remaining notes are on the crystal's structure and ground state.", "r²SCAN+rVV10 can give a metal moments that are too large, or that the real one lacks, and can choose the wrong order."], "caution": "Some of these results are doubtful; see the notes after them.", "structure": {"cell": {"a": 5.662, "c": 11.282}, "sites": [["Li", "3a", 0, 0, 0], ["O", "6c", 0, 0, 0.4467], ["O", "18h", 0.1653, 0.8347, 0.7784]], "relaxed_in": "r²SCAN+rVV10", "starting_structure": "a calculated one from the Alexandria database"}, "values": {"curie_temperature_K": null}, "ground_state": {"method": "r²SCAN+rVV10", "program": "dft", "energy_above_hull_meV_per_atom": 43, "magnetic_order": "ferrimagnetic"}, "notes_on_the_results": {"notes": ["None of the figures below is given as a value, since its spins lie on molecules or small clusters, whose atoms turn together, and the model takes each atom for a spin of its own.", "An oxide or a halide without a gap is often a false metal, whose couplings can be far from the real crystal's.", "In this calculation it is a metal. Its spins are O2 0.79 and O1 0.88 μB, with what they induce around them.", "The chief couplings in meV, each with the first atom's number of such neighbours and how their spins lie: O1–O1 +739.7 (1 at 1.20 Å, parallel); O2–O2 +625.5 (1 at 1.24 Å, parallel), +5.0 (2 at 2.81 Å, parallel), +5.9 (2 at 2.85 Å, parallel), +0.19 (2 at 3.01 Å, parallel); O2–O1 −0.01 to +0.07 (2 at 2.83 Å, opposed), −16.6 (2 at 3.08 Å, opposed).", "All of one atom's couplings add up to: O2 +668, O1 +840 meV. In such a sum each counts as positive where it favours this order. The model fades them out between 7 and 14 Å, and each sum is of the faded ones, though the chief couplings are given whole. In the model, parallel spins lie 47 meV per spin above this order, with the structure held.", "In the model this order is stable against every small turn, so no spiral, canting or other order lies lower.", "In a classical Monte Carlo (UppASD) it orders at 243 K, against 2970 K in mean field. In one direction its order has next to no stiffness, since its layers or chains are hardly coupled or since couplings cancel, and a lone layer or chain of such spins never quite orders. So the Monte Carlo's figure is only an estimate: the temperature at which the order spreads across the finite sample that was simulated, or across one of its layers. Whether and where the real crystal orders would depend on its anisotropy and on quantum fluctuations, which are left out. The Curie–Weiss temperature is +2390 K. In a ferrimagnet the Curie–Weiss temperature describes only the susceptibility far above the transition, and says little about the transition itself.", "Magnons, by UppASD's linear spin-wave theory without anisotropy: their band is 3580 meV wide, and the stiffness D of ħω = Dq² is 158 meV Å², the geometric mean of three principal values that run from 21 to 430. That is an exchange stiffness A of 1.8 pJ/m. The higher magnons would be broadened by the electrons' spin flips. The model holds these small moments at a fixed size, so its magnons may be far off.", "The remaining notes are on the crystal's structure and ground state.", "The crystal's relaxation moved far from the starting structure.", "The crystal's relaxation began in space group C2/m with 9 atoms in the primitive cell, and ended within 0.03 Å of the higher symmetry of space group R-3m.", "The crystal's strongest bonds, judged by their lengths, formed chains before its relaxation, and now form a three-dimensional network.", "Learned potentials relaxed some other structures of this formula and put them higher, and DFT didn't calculate them, so one may still be lower.", "The crystal's O₂ or O₃ groups have unpaired electrons, which r²SCAN+rVV10 spreads into a band. The superoxides of K, Rb and Cs are really insulators (Kováčik et al., 2012, arXiv:1206.1423), and this crystal may well be one too."]}, "run_times": {"this_property": ["r²SCAN single point (9 atoms, 144 k-points, spin-polarised, light settings): 12 s on 4 vCPUs (AMD EPYC).", "r²SCAN single point with exchange couplings (9 atoms, 891 k-points, spin-polarised): 57 min on 16 vCPUs (AMD EPYC).", "UppASD, classical Heisenberg Monte Carlo temperature scan with the model's ground state and spin waves (8 spins and 3,518 couplings per cell, supercells of some thousands of spins): 35 s on 16 vCPUs (AMD EPYC).", "Together these used 15 vCPU-hours."]}}